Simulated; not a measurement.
{"formula": "AcCrRuO6", "space_group": "C2", "property": "effective masses", "method": {"name": "r²SCAN+U without spin–orbit coupling or phonons, as the bare bands' conductivity masses, averaged over each edge's carriers at 300 K", "program": "The DFT code and BoltzTraP2 26.3.1", "known_error": "We have no test on magnets or on bands as narrow as its electrons', whose masses depend strongly on the functional and the U, and whose real carriers often hop as small polarons."}, "notes": ["A carrier's mass is the harmonic mean over directions.", "The distance to the next band is the least at one k-point, among the states within 0.1 eV of the edge.", "Spin–orbit coupling on its heavy atoms can change the masses markedly.", "The moments are held in their order, which a real crystal may have lost at 300 K. Another order, even of nearly the same energy, can halve or double a heavy mass.", "These masses can depend strongly on the U, and with the same U two codes differed by a quarter in one of our tests. Real carriers in such a crystal may hop as small polarons, which are left out.", "The remaining notes are on the crystal's structure and ground state.", "The magnetic orders were compared without spin–orbit coupling, which is strong on Ru, and can change which is lowest.", "r²SCAN+U can choose the wrong magnetic order, or give one to a crystal that really has none.", "With a U, an order of the d orbitals can distort a crystal far more than it really does."], "caution": "Some of these results are doubtful; see the notes after them.", "structure": {"cell": {"a": 5.171, "b": 8.795, "c": 5.35, "beta": 91.04}, "sites": [["Cr", "2a", 0, 0, 0], ["Ac", "2b", 0, 0.3284, 0.5], ["Ru", "2a", 0, 0.6585, 0], ["O", "4c", 0.1237, 0.8281, 0.1962], ["O", "4c", 0.1898, 0.1312, 0.2024], ["O", "4c", 0.1917, 0.5154, 0.2068]], "relaxed_in": "r²SCAN+U (U = 1 eV on Cr)", "starting_structure": "a calculated one from the Alexandria database"}, "values": {"electron_mass_mₑ": 5.4, "electron_masses_by_direction_mₑ": {"at 11° from the normal to the bc plane": 3.3, "along b": 5.6, "at 11° from c": 13}, "electron_density_of_states_mass_mₑ": 7.5, "effective_density_of_conduction_states_at_300_K_per_cm3": 5.2e+20, "distance_to_the_next_conduction_band_of_its_spin_eV": 0.47, "hole_mass_mₑ": 2.4, "hole_masses_by_direction_mₑ": {"along a": 1.6, "along b": 2.7, "normal to the ab plane": 4.4}, "hole_density_of_states_mass_mₑ": 2.3, "effective_density_of_valence_states_at_300_K_per_cm3": 8.6e+19, "distance_to_the_next_valence_band_of_its_spin_eV": 0.43}, "ground_state": {"method": "r²SCAN+U", "program": "dft", "energy_above_hull_meV_per_atom": 33, "magnetic_order": "antiferromagnetic"}, "notes_on_the_results": {"notes": ["The gap of these bands, 0.50 eV, is well under HSE06's, 2.10, but HSE06 can overstate the gaps of such compounds, so either may be the nearer.", "The real crystal may be a metal, without these band edges.", "The magnetic cell is twice as large as the crystal's primitive cell. That folds the bands, so the next band can be the same one, brought from another wavevector.", "The remaining notes are on the crystal's structure and ground state.", "The crystal's relaxation began in space group P312 with 9 atoms in the primitive cell, and didn't keep that symmetry.", "The crystal has moments on Ru, which has no U, and in our tests on such compounds the gap in r²SCAN+U was typically a third of HSE06's."]}, "run_times": {"this_property": ["r²SCAN+U single point with band energies, 4 runs (18 atoms, 256 k-points, spin-polarised): from 2.2 min (bands at 78 k-points) to 13 min (bands at 320 k-points) on 16 vCPUs (Intel Xeon), summing to 24 min.", "BoltzTraP2, band interpolation and Boltzmann transport (18 atoms, 6 bands, 343 irreducible k-points): 4 s on 4 vCPUs (AMD EPYC).", "Together these used 6.4 vCPU-hours."]}}